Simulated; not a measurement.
{"formula": "SrLa4Y3Te8", "space_group": "R-3m", "property": "optical response and colour of a metal", "method": {"name": "r²SCAN+rVV10", "program": "dft", "known_error": "In our tests on 21 metals, its reflectance near 633 nm missed the measured one by 4 percentage points in the median, but by 19 to 28 in copper, TiN and AuAl₂, and in an earlier test by 38 in VN."}, "notes": ["The spectrum is that of independent particles, without local fields or spin–orbit coupling. The free electrons' damping isn't calculated, but taken as 0.1 eV. The transitions between bands are smeared by 0.1 eV, and their lifetimes, which would smooth peaks and dips, are left out.", "A reflectance is a flat surface's at normal incidence, and the colour is that of its mirror reflection in daylight. They and ε are means over polarisations. The film is free-standing and has that mean ε, and the sunlight is AM1.5G. The sphere is far smaller than the wavelength, and a value for a range is a mean over photon energy. The dip is the lowest clear local minimum from 390 to 750 nm, and its place is only rough.", "r²SCAN+rVV10 misplaces the f levels of La, so the transitions from or to them are unreliable.", "The lowest plasmon is taken as the first energy at which ε₁ rises through zero with an ε₂ under 2, or under 5 if that zero is sharp. The strongest peak of energy loss can lie far higher. Over 8 eV ε₁ often grazes zero, so the plasmon can be many eV wide, and another zero could have counted. Its energy hasn't been tested against measurement."], "structure": {"cell": {"a": 8.936, "c": 22.256}, "sites": [["Sr", "3a", 0, 0, 0], ["La", "3b", 0, 0, 0.5], ["La", "9d", 0.5, 0, 0.5], ["Y", "9e", 0.5, 0, 0], ["Te", "6c", 0, 0, 0.2556], ["Te", "18h", 0.163, 0.837, 0.5874]], "relaxed_in": "r²SCAN+rVV10", "starting_structure": "a calculated one from the Alexandria database"}, "values": {"unscreened_plasma_energy_of_free_electrons_eV": 4.13, "least_unscreened_plasma_energy_over_polarisations_eV": 4.07, "polarisation_of_plasmon_and_onset": "none, as they are those of the mean ε", "lowest_plasmon_eV": 14.93, "interband_onset_eV": null, "reflectance_percent": {"450 nm": 14, "550 nm": 13, "633 nm": 29, "650 nm": 31}, "permittivity_at_633_nm": {"ε1": -0.53, "ε2": 3.2}, "dip_in_reflectance": {"wavelength_nm": 500, "reflectance_percent": 9}, "interband_ε2": {"0.5 eV": 12, "0.75 eV": 3.5, "1 eV": 2.2, "1.25 eV": 2.2, "1.5 eV": 2.6, "2 eV": 2.8, "3 eV": 1.8, "5 eV": 9.7}, "plasmonic_quality_−ε1/ε2_at_633_nm": 0.17, "colour_CIELAB": {"L*": 47, "a*": 23, "b*": 7, "C*": 24}, "sunlight_absorbed_by_an_opaque_piece_percent": 52, "daylight_through_a_10_nm_film_percent": 79, "width_of_hyperbolic_range_eV": 0.0, "absorption_of_a_small_sphere_in_water_um2_per_um3": {"400 to 700 nm": 18, "700 to 1350 nm": 24}, "mean_interband_ε2_from_800_to_2500_nm": 3.4}, "ground_state": {"method": "r²SCAN+rVV10", "program": "dft", "energy_above_hull_meV_per_atom": 32, "magnetic_order": "none"}, "notes_on_the_results": {"notes": ["The free electrons' plasma energy is 4.13 eV (4.1 across c and 4.3 along c). The mean ε₁ first rises through zero at 2.07 eV, but with an ε₂ of 2.8 that is too damped to count as a plasmon. With such a loss a zero counts only if its width is under a fifth of its energy, and this one's width is 1.07 eV. The lowest zero that is sharp, or has little loss, is the plasmon at 14.93 eV.", "Up to 8 eV, the mean ε₂ of the transitions between bands has local peaks of 3.3 at 1.8 eV and 9.7 at 5.0 eV. It is already over 1 at 0.3 eV, the lowest energy that is looked at, so no onset is given. A clear window, in which it stays under 1 just above the plasmon, is looked for only where the plasmon lies under 5 eV.", "At 633 nm, depending on the polarisation, it reflects 31% across c and 25% along c, a contrast of 6 points.", "Between 0.5 and 5 eV, a small sphere of it in water absorbs with its most prominent peak at 1.52 eV, where its cross-section for each volume is 52 μm² per μm³ and ε is −3.8 + 2.4i for the polarisation that absorbs most. The sphere's plasmon needs ε₁ near −3.5 and a small ε₂.", "From 6.26 eV to 6.70 eV, ε₁ is negative for one polarisation and positive for another, and that is the widest of several such stretches. But to count as hyperbolic it has to be larger in size than ε₂ in both, and no such range is 0.05 eV wide. Within that stretch it comes nearest at 6.33 eV, where ε is 0.44 + 7.0i across c and −0.55 + 8.3i along c."]}, "run_times": {"this_property": ["r²SCAN+rVV10 single point with independent-particle optics (16 atoms, 5×5×5 k-mesh, 315 bands, k·p interpolation between the k-points): 84 s on 16 vCPUs (AMD EPYC)."]}}